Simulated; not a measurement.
{"formula": "CsHgF4", "space_group": "C2/c", "property": "relaxed structure and formation energy", "method": {"name": "r²SCAN", "program": "dft", "known_error": "On oxides and halides in our tests, it missed measured formation enthalpies by 0.07 eV per atom and volumes by 1% on average. Its competing phases and elements may have used any of our builds. Put on one zero, their energies agreed within 0.13 meV per atom in nine of ten, but about one magnetic run in fifty ended in another state."}, "notes": ["The values with spin–orbit coupling rest on a further run, with no atom moved and the spins started along c. All the others leave it out.", "The hull is built from a list of measured and predicted phases of these elements, in the same method. Most of those were relaxed by a learned potential and then loosely by DFT, which in a few left the potential's cell as it was.", "A label such as F1 counts that element's sites, in the structure's order.", "The formation energy is relative to bcc Cs, solid Hg and F₂ molecules.", "Its gap is called direct or indirect in the zone of the magnetic cell, which is twice as large as the crystal's primitive cell and folds its bands.", "r²SCAN can choose the wrong magnetic order, or give one to a crystal that really has none."], "values": {"formation_energy_eV_per_atom": -1.914, "energy_above_hull_meV_per_atom": 13, "cohesive_energy_eV_per_atom": 2.69, "band_gap_eV": 1.03, "gap_is_direct": false, "least_direct_gap_eV": 1.05, "density_g_per_cm3": 5.58, "volume_Å3_per_atom": 20.32, "magnetic_order": "antiferromagnetic", "kind_of_order_is_decided_in_this_method": true, "net_moment_μB_per_formula_unit": 0.0, "formation_energy_with_spin_orbit_eV_per_atom": -1.922, "band_gap_with_spin_orbit_eV": 0.99, "dimensions_of_bonding": 3, "is_polar": false, "nearest_neighbours_Å": {"Hg–F": 2.04, "Cs–F": 2.94}, "neighbours": {"Cs": "8 F at 2.94 to 3.28 Å", "Hg": "6 F (2 at 2.04, 2 at 2.07 and 2 at 2.65 Å) [HgF₄ square]", "F1": "1 Hg at 2.04 Å and 2 Cs at 2.94 and 3.00 Å", "F2": "2 Hg at 2.07 and 2.65 Å (107° apart) and 2 Cs at 3.04 and 3.28 Å"}, "shortest_distances_of_other_pairs_Å": {"Hg–Hg": 3.83}, "lowest_mixture_of_other_formulas": [{"formula": "Cs2HgF6", "space_group": "P6_3mc", "share_of_atoms": 0.75, "formation_energy_eV_per_atom": -2.024, "structure_is_by_analogy": true}, {"formula": "HgF2", "space_group": "Fm-3m", "share_of_atoms": 0.25, "formation_energy_eV_per_atom": -1.614, "structure_is_from": "the Materials Project"}], "energy_above_that_mixture_meV_per_atom": 8}, "structure": {"cell": {"a": 8.493, "b": 10.982, "c": 6.352, "beta": 124.62}, "sites": [["Cs", "4e", 0, 0.1309, 0.25], ["Hg", "4e", 0, 0.597, 0.25], ["F", "8f", 0.1582, 0.2727, 0.7214], ["F", "8f", 0.1713, 0.4676, 0.2358]], "relaxed_in": "r²SCAN", "before_relaxation": {"source": "a calculated one from the Alexandria database", "space_group": "C2/c", "cell": {"a": 8.595, "b": 11.505, "c": 6.42, "beta": 124.5}, "sites": [["Cs", "4e", 0, 0.1335, 0.25], ["Hg", "4e", 0, 0.5941, 0.25], ["F", "8f", 0.1549, 0.2787, 0.7119], ["F", "8f", 0.1763, 0.4694, 0.2381]]}}, "notes_on_the_results": {"notes": ["DFT reaches this structure both by itself and after a learned potential has taken the relaxation's first steps. No distortion of lower symmetry was looked for, except any that an order of spins or orbitals brings, so the crystal may be unstable against one.", "Through its 6 F, Hg shares edges with 2 Hg. That count leaves out Cs.", "The crystal lies 13 meV per atom above another structure of this formula, one from Alexandria in space group C2/c too but with its atoms arranged differently. That structure has a formation energy of −1.927 eV per atom and 19.9 Å³ per atom, and is listed with 12 atoms in its primitive cell. On its own mesh of k-points, that structure's gap is 0.7 eV in r²SCAN (a full calculation may find another magnetic order, and a gap that differs by about 1 eV).", "At its size, the gap in r²SCAN is typically 20 to 40% too narrow, by our tests, and can be under half the real one."]}, "run_times": {"relaxation_and_ground_state": ["The learned potential PET-MAD, first guess at the structure, which DFT may not use (12 atoms): 14 s on 4 vCPUs (AMD EPYC).", "r²SCAN single point, 7 runs (12 atoms): from 10 s (60 k-points, light settings) to 43 s (60 k-points, spin-polarised, light settings) on 4 vCPUs (Intel Xeon), summing to 3.0 min.", "r²SCAN single point, 12 runs (spin-polarised): from 8 s (24 atoms, 32 k-points, light settings) to 40 s (24 atoms, 80 k-points) on 16 vCPUs, summing to 3.2 min.", "r²SCAN relaxation, 3 runs (12 atoms, spin-polarised): from 10 s (36 k-points, 6 steps) to 42 s (90 k-points, 9 steps) on 16 vCPUs (Intel Xeon), summing to 69 s.", "r²SCAN single point with band energies, 4 runs (24 atoms, spin-polarised): from 18 s (12 k-points, bands at 16 k-points) to 73 s (80 k-points, bands at 80 k-points) on 16 vCPUs (Intel Xeon), summing to 2.6 min.", "r²SCAN+SOC single point with band energies (24 atoms, 12 k-points, bands at 16 k-points): 51 s on 16 vCPUs (Intel Xeon).", "Together these used 2.3 vCPU-hours."]}}